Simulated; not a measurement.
{"formula": "Sc4MgCu3", "space_group": "Pmmm", "property": "optical response and colour of a metal", "method": {"name": "r²SCAN", "program": "dft", "known_error": "In our tests on 21 metals, its reflectance near 633 nm missed the measured one by 4 percentage points in the median, but by 19 to 28 in copper, TiN and AuAl₂, and in an earlier test by 38 in VN."}, "notes": ["The spectrum is that of independent particles, without local fields or spin–orbit coupling. The free electrons' damping isn't calculated, but taken as 0.1 eV. The transitions between bands are smeared by 0.1 eV, and their lifetimes, which would smooth peaks and dips, are left out.", "A reflectance is a flat surface's at normal incidence, and the colour is that of its mirror reflection in daylight. They and ε are means over polarisations. The film is free-standing and has that mean ε, and the sunlight is AM1.5G. The sphere is far smaller than the wavelength, and a value for a range is a mean over photon energy.", "r²SCAN puts the filled d bands of Cu too high, so any transitions from them begin too low, in a true metal by some tenths of an eV.", "The lowest plasmon is taken as the first energy at which ε₁ rises through zero with an ε₂ under 2, or under 5 if that zero is sharp. The strongest peak of energy loss can lie far higher. Over 8 eV ε₁ often grazes zero, so the plasmon can be many eV wide, and another zero could have counted. Its energy hasn't been tested against measurement."], "structure": {"cell": {"a": 3.337, "b": 4.708, "c": 9.314}, "sites": [["Sc", "1a", 0, 0, 0], ["Sc", "1c", 0, 0, 0.5], ["Sc", "2r", 0, 0.5, 0.2683], ["Mg", "1f", 0.5, 0.5, 0], ["Cu", "1h", 0.5, 0.5, 0.5], ["Cu", "2s", 0.5, 0, 0.2413]], "relaxed_in": "r²SCAN", "starting_structure": "a calculated one from the Alexandria database"}, "values": {"unscreened_plasma_energy_of_free_electrons_eV": 3.96, "least_unscreened_plasma_energy_over_polarisations_eV": 3.67, "polarisation_of_plasmon_and_onset": "along a", "lowest_plasmon_eV": 12.65, "interband_onset_eV": null, "reflectance_percent": {"450 nm": 40, "550 nm": 44, "633 nm": 48, "650 nm": 48}, "permittivity_at_633_nm": {"ε1": -1.8, "ε2": 11}, "interband_ε2": {"0.5 eV": 80, "0.75 eV": 36, "1 eV": 19, "1.25 eV": 13, "1.5 eV": 11, "2 eV": 11, "3 eV": 9.1, "5 eV": 8.4}, "plasmonic_quality_−ε1/ε2_at_633_nm": 0.16, "colour_CIELAB": {"L*": 73, "a*": 2, "b*": 5, "C*": 5}, "sunlight_absorbed_by_an_opaque_piece_percent": 43, "daylight_through_a_10_nm_film_percent": 40, "width_of_hyperbolic_range_eV": 0.0, "absorption_of_a_small_sphere_in_water_um2_per_um3": {"400 to 700 nm": 24, "700 to 1350 nm": 9.1}, "mean_interband_ε2_from_800_to_2500_nm": 27}, "ground_state": {"method": "r²SCAN", "program": "dft", "energy_above_hull_meV_per_atom": 55, "magnetic_order": "none"}, "notes_on_the_results": {"notes": ["The free electrons' plasma energy is 3.96 eV (4.5 along a, 3.7 along b and 3.7 along c). The plasmon is given for light polarised along a, where the crystal conducts best. That polarisation's ε₁ first rises through zero at 2.21 eV, but with an ε₂ of 10 that is too damped to count as a plasmon. The lowest zero that is sharp, or has little loss, is the plasmon at 12.65 eV.", "Up to 8 eV, the mean ε₂ of the transitions between bands has local peaks of 9.2 at 5.2 eV and 8.2 at 6.5 eV. For light polarised along a, the ε₂ of the transitions between bands is already over 1 at 0.3 eV, the lowest energy that is looked at, so no onset is given. A clear window, in which it stays under 1 just above the plasmon, is looked for only where the plasmon lies under 5 eV.", "At 633 nm, depending on the polarisation, it reflects 44% along a, 49% along b and 50% along c, a contrast of 6 points.", "Between 0.5 and 5 eV, a small sphere of it in water absorbs with its most prominent peak at 4.29 eV, where its cross-section for each volume is 55 μm² per μm³ and ε is −0.49 + 6.2i for the polarisation that absorbs most. The sphere's plasmon needs ε₁ near −3.5 and a small ε₂.", "From 2.21 eV to 2.60 eV, ε₁ is negative for one polarisation and positive for another, and that is the widest of several such stretches. But to count as hyperbolic it has to be larger in size than ε₂ in both, and no such range is 0.05 eV wide. Within that stretch it comes nearest at 2.44 eV, where ε is 1.1 + 10i along a, −0.33 + 9.0i along b and −1.0 + 9.1i along c."]}, "run_times": {"this_property": ["r²SCAN single point with independent-particle optics (8 atoms, 420 k-points, 210-point k-mesh for the optics, 122 bands, k·p interpolation between the k-points): 90 s on 4 vCPUs (AMD EPYC)."]}}